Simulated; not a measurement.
{"formula": "Ba3FeO4", "space_group": "R-3c", "property": "effective masses", "method": {"name": "r²SCAN+U without spin–orbit coupling or phonons, as the bare bands' conductivity masses, averaged over each edge's carriers at 300 K", "program": "The DFT code and BoltzTraP2 26.3.1"}, "notes": ["A carrier's mass is the harmonic mean over directions.", "The distance to the next band is the least at one k-point, among the states within 0.1 eV of the edge.", "The moments are held in their order, which a real crystal may have lost at 300 K. Another order, even of nearly the same energy, can halve or double a heavy mass.", "These masses can depend strongly on the U, and with the same U two codes differed by a quarter in one of our tests. Real carriers in such a crystal may hop as small polarons, which are left out.", "The remaining notes are on the crystal's structure and ground state.", "In our tests on oxides, the gap in r²SCAN with a U missed measured ones by 0.5 eV on average, and was about as often too wide as too narrow.", "r²SCAN+U can choose the wrong magnetic order, or give one to a crystal that really has none."], "caution": "Some of these results are doubtful; see the notes after them.", "values": {"electron_mass_mₑ": 1.1, "electron_masses_by_direction_mₑ": {"in the ab plane": 1.3, "along c": 0.81}, "electron_density_of_states_mass_mₑ": 1.3, "effective_density_of_conduction_states_at_300_K_per_cm3": 3.6e+19, "distance_to_the_next_conduction_band_of_its_spin_eV": 0.04, "hole_mass_mₑ": 4.2, "hole_masses_by_direction_mₑ": {"in the ab plane": 3.0, "along c": 32}, "hole_density_of_states_mass_mₑ": 6.0, "effective_density_of_valence_states_at_300_K_per_cm3": 3.6e+20, "distance_to_the_next_valence_band_of_its_spin_eV": 0.0}, "structure": {"cell": {"a": 7.905, "c": 16.714}, "sites": [["Ba", "18e", 0.418, 0, 0.25], ["Fe", "6a", 0, 0, 0.25], ["O", "6b", 0, 0, 0], ["O", "18e", 0.7637, 0, 0.25]], "relaxed_in": "r²SCAN+U (U = 2.5 eV on Fe)", "starting_structure": "a guess, made by putting other elements into another crystal's structure, and relaxing or resizing it with learned potentials"}, "ground_state": {"method": "r²SCAN+U", "program": "dft", "energy_above_hull_meV_per_atom": 0, "magnetic_order": "antiferromagnetic"}, "notes_on_the_results": {"notes": ["Two bands of one spin meet at the valence top, to within 5 meV.", "The magnetic cell is twice as large as the crystal's primitive cell. That folds the bands, so the next band can be the same one, brought from another wavevector."], "on_the_method": {"known_error": "We have no test on magnets or on bands as narrow as its holes', whose masses depend strongly on the functional and the U, and whose real carriers often hop as small polarons."}}, "run_times": {"this_property": ["r²SCAN+U single point with band energies, 6 runs (32 atoms, 108 k-points, spin-polarised): from 21 s (bands at 3 k-points) to 3.0 min (bands at 320 k-points) on 16 vCPUs (AMD EPYC), summing to 11 min.", "BoltzTraP2, band interpolation and Boltzmann transport (32 atoms, 22 bands, 391 irreducible k-points): 16 s on 4 vCPUs (AMD EPYC).", "Together these used 2.9 vCPU-hours."]}}